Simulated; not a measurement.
{"title": "HF splitting its H–F bond over GaF₃ and O, with a second HF as the proton's relay, on fluorinated β-Ga₂O₃(010), with 2.9 terminal F and 8.7 bridging F per nm²", "sort": "a cation's further halogenation", "process": "chemical etching, by neutral molecules or atoms in a vacuum, with no ions, light or solvent", "equation": "*GaF₃ + *O + HF(g) + HF(g) → *GaF₃–F + *O–H + HF(g)", "notation": "A star marks an atom that is bound to the rest of the solid, a dot a dangling bond, and (g) one molecule or atom in the gas. A cation is written with every halogen that touches it, shared ones included, and without its other anions, so that isn't its valence.", "surface": "fluorinated β-Ga₂O₃(010), with 2.9 terminal F and 8.7 bridging F per nm².", "molecules": ["HF, hydrogen fluoride"], "series": [{"series": "A molecule parts over two of the surface's atoms (the etchant: HF; the surface: fluorinated β-Ga₂O₃(010), with 2.9 terminal F and 8.7 bridging F per nm²; the site: 1; the cation's halogens: F₃; the atoms to which its halves are drawn: Ga and O)", "what_changes": "the proton's relay", "here": "HF"}, {"series": "A molecule parts over two of the surface's atoms (the etchant: HF; the proton's relay: HF; the cation's halogens: F₃; the atoms to which its halves are drawn: a cation and O)", "what_changes": "the surface and its site", "here": "fluorinated β-Ga₂O₃(010), with 2.9 terminal F and 8.7 bridging F per nm²; site 1, Ga and O"}], "method": {"slab": "The slab was cut from the bulk crystal, with 6 planes, of which the lowest 2 are held. Some of the top layer's O were each exchanged for two F, at places that were sought with the learned potential PET-MAD and ranked in r²SCAN+rVV10. Its back has the same ending, which is held too. For this record DFT relaxed all but the 48 held atoms of the slab's 136 (Ga₄₈O₅₆F₃₂), in a periodic cell of 11.59 by 12.21 Å at 104° (1.37 nm²) that is 27.5 Å high. The cell's sides and the held atoms' places were set beforehand, with our DFT code, another plane-wave PAW code.", "dft": "Plane-wave PAW DFT in VASP 6.6.1, with a cutoff of 500 eV, the Γ point alone, Gaussian smearing of 0.01 eV and a dipole correction. Each gas is one molecule in a box, at the same cutoff. The PAW datasets are VASP's F_GW_new, Ga_d, H_GW and O_GW_new, whose projectors are applied in real space on slabs. Structures were converged on r²SCAN+rVV10's own forces, to 0.03 eV/Å unless a doubt says otherwise, by our optimiser, in which a learned potential only chooses the next point. Each energy is then a single point from a fresh start, with its total moment held at a whole number. Where a closed shell on a slab had orbitals that polarise easily, or a narrow gap, a start with opposed moments was tried too, and a triplet if that won, if the gap was narrow or, in r²SCAN+rVV10, if one atom had filled and empty levels close together. A molecule with a small gap was tried at other total moments. Other methods began from r²SCAN+rVV10's moments, and on a slab kept an open shell's total. The lowest state is given, and that search can miss a lower one. The values in HSE06-D3(BJ), rev-vdW-DF2 and RPBE are such single points on r²SCAN+rVV10's structures, and not those methods' own minima or saddles. RPBE has no dispersion term, so can put a state that dispersion binds, as it does a large adsorbed molecule, far too high. Short launches in RPBE start each run, seed its spins, and print the charges of r²SCAN+rVV10's orbitals, which they then hold still. Their energies and forces, of which VASP can warn, aren't used. HSE06's exact exchange is on VASP's coarser grid (PRECFOCK = Fast), which by an estimate puts about 1% of such cases off by 0.02 to 0.05 eV, or over 10% of a small value.", "search": "Paths were searched with the potential PET-MAD (PET-MAD-S 1.6, learned from r²SCAN without spin), with D3(BJ) added. From 3 choices of reacting atoms it relaxed 319 poses with the bonds half made, tried to climb from 46 of them to saddles, and drove the bonds from 30 other starts, and found 13 paths, repeats included. The choices were of these sorts: over two bonded atoms; over two atoms that aren't bonded. 4 of the lowest paths were then tried in DFT. The record gives one that runs downhill from the gas if there is one, and otherwise the lowest, preferring those without side reactions. Each saddle has a negative curvature in DFT, and was followed down on both sides. A lower path, or another reaction altogether, may exist. Any barrier between the gas and the path's start wasn't searched for in DFT. Beside those counts, a second search from 36 new starts, with another learned potential, offered DFT two further paths. The path that is given came from it. The lowest product was also sought by a second search, from new starts.", "zero_point_terms": "They are harmonic, from the vibrations of 12 atoms at and around the reacting bonds, with all the others held. DFT's are from central differences of 0.03 Å, which soften the turning of an X–H, so that a free H₂'s or HF's reads up to about 200i cm⁻¹. "}, "known_errors": ["This sort of step hasn't been checked against measurements. Where 17 saddles from the same search were set against experiments, mostly for small molecules on silicon and metals, r²SCAN+rVV10's energy from the gas was off by 0.38 eV on average (70% of their mean size), and too low in 16. These checks, and any counts of repeated searches, are from calculations in our DFT code, another code. The quickest 26 of 28 steps that were searched afresh in both codes had the same sort of outcome, though in one a search found only a part of the path. Their r²SCAN+rVV10 barriers and other energies differed by a mean 0.018 eV (under 2%), and by at most 0.05 eV but for two reaction energies (0.13 and 0.28 eV), whose searches probably found different products. The other 2 weren't compared.", "In a random 44 steps with a whole barrier, a harder search from another seed moved that by a mean 0.04 eV (3%), and lowered no highest saddle by over 0.05 eV, but in two it found only a barrier 0.3 or 0.5 eV (5 or 48%) higher. Of eight with a partial or stray path, it lowered one by 1.05 eV (75% of those barriers' mean). Of 11 with no barrier, it gave a saddle in one. ", "Energies are electronic ones, extrapolated to no smearing, with no zero-point, thermal or entropy terms and no spin–orbit coupling. They hold for this slab and coverage, and the slab's size wasn't varied for this case."], "doubts": ["Some of these results are doubtful; see the notes after them."], "reacting_bonds": {"mechanism_searched": "The molecule's F goes to Ga. Its H goes to O. The proton goes by way of a second HF, which takes it and gives up one of its own.", "site_and_mechanism": "over two bonded atoms", "bonds_to_form": ["Ga125–F137", "F139–H138", "O116–H140"], "bonds_to_break": ["F137–H138", "F139–H140"], "bonds_free_to_break_or_stay": ["Ga125–O116"]}, "outcome": "One saddle was found on the path. The step's largest rise is from the adsorbed complex to the products apart.", "values": [{"quantity": "barrier", "definition": "The energy of the saddle less that of the adsorbed complex. The path itself starts 0.93 eV above the latter, and no barrier between those two was calculated.", "eV": {"r²SCAN+rVV10": 0.95, "HSE06-D3(BJ)": 0.9, "rev-vdW-DF2": 0.83, "RPBE": 0.7}, "agreement": "The slab's 3 methods with dispersion span 0.12 eV, or 13% of r²SCAN+rVV10's value.", "zero_point_term_to_add_eV": {"r²SCAN+rVV10": -0.05}}, {"quantity": "saddle's energy from the gas", "definition": "The energy of the saddle less that of the reactants apart. It's negative where the saddle lies below the gas's level.", "eV": {"r²SCAN+rVV10": -1.42, "HSE06-D3(BJ)": -1.04, "rev-vdW-DF2": -1.1, "RPBE": -0.24}, "agreement": "The slab's 3 methods with dispersion agree on the sign, and span 0.38 eV, or 27% of r²SCAN+rVV10's value. RPBE, without dispersion, has the same sign as r²SCAN+rVV10.", "zero_point_term_to_add_eV": {"r²SCAN+rVV10": 0.09}}, {"quantity": "reverse barrier", "definition": "The energy of the saddle less that of the path's end.", "eV": {"r²SCAN+rVV10": 0.26, "HSE06-D3(BJ)": 0.32, "rev-vdW-DF2": 0.24, "RPBE": 0.32}, "agreement": "The slab's 3 methods with dispersion span 0.08 eV, or 31% of r²SCAN+rVV10's value.", "zero_point_term_to_add_eV": {"r²SCAN+rVV10": -0.12}}, {"quantity": "largest rise", "definition": "Each method's own largest rise from one state to a later one, between the reactants and the products, among the states that it calculated. In r²SCAN+rVV10 it's from the adsorbed complex to the products apart.", "eV": {"r²SCAN+rVV10": 1.41, "HSE06-D3(BJ)": 1.14, "rev-vdW-DF2": 1.2, "RPBE": 0.7}, "agreement": "The slab's 3 methods with dispersion span 0.27 eV, or 19% of r²SCAN+rVV10's value.", "zero_point_term_to_add_eV": {"r²SCAN+rVV10": -0.01}}, {"quantity": "adsorption energy", "definition": "The energy of the adsorbed complex less that of the reactants apart. It's negative where the gas binds, before it reacts. Only places near the reacting sites were searched.", "eV": {"r²SCAN+rVV10": -2.37, "HSE06-D3(BJ)": -1.94, "rev-vdW-DF2": -1.93, "RPBE": -0.94}, "agreement": "The slab's 3 methods with dispersion agree on the sign, and span 0.44 eV, or 19% of r²SCAN+rVV10's value. RPBE, without dispersion, has the same sign as r²SCAN+rVV10.", "zero_point_term_to_add_eV": {"r²SCAN+rVV10": 0.14}}, {"quantity": "reaction energy", "definition": "The energy of the products apart less that of the reactants apart. It's negative where the step releases energy. The surface after was relaxed from this path's end, and may not be in its lowest form.", "eV": {"r²SCAN+rVV10": -0.96, "HSE06-D3(BJ)": -0.8, "rev-vdW-DF2": -0.73, "RPBE": -0.31}, "agreement": "The slab's 3 methods with dispersion agree on the sign, and span 0.23 eV, or 24% of r²SCAN+rVV10's value. RPBE, without dispersion, has the same sign as r²SCAN+rVV10.", "zero_point_term_to_add_eV": {"r²SCAN+rVV10": 0.13}}, {"quantity": "reaction energy before anything leaves", "definition": "The energy of the path's end less that of the reactants apart.", "eV": {"r²SCAN+rVV10": -1.68, "HSE06-D3(BJ)": -1.36, "rev-vdW-DF2": -1.33, "RPBE": -0.56}, "agreement": "The slab's 3 methods with dispersion agree on the sign, and span 0.35 eV, or 21% of r²SCAN+rVV10's value. RPBE, without dispersion, has the same sign as r²SCAN+rVV10.", "zero_point_term_to_add_eV": {"r²SCAN+rVV10": 0.21}}, {"quantity": "desorption energy of what leaves", "definition": "The energy of the products apart less that of the path's end. It includes the surface's relaxation afterwards, and no barrier to it was searched for.", "eV": {"r²SCAN+rVV10": 0.72, "HSE06-D3(BJ)": 0.57, "rev-vdW-DF2": 0.6, "RPBE": 0.25}, "agreement": "The slab's 3 methods with dispersion agree on the sign, and span 0.15 eV, or 21% of r²SCAN+rVV10's value. RPBE, without dispersion, has the same sign as r²SCAN+rVV10.", "zero_point_term_to_add_eV": {"r²SCAN+rVV10": -0.08}}], "rate_constants": {"about": "log₁₀ of rates in s⁻¹ over one saddle at one site, by harmonic transition-state theory. Each takes its method's energies, and r²SCAN+rVV10's quantum vibrations of the atoms that the zero-point terms cover, with those under 50 cm⁻¹ raised to that. The spread is that of the methods with dispersion. It isn't the whole error, since tunnelling, other paths, anharmonic motion and the other atoms' entropy are left out. None is given where a barrier is too low for the theory, or from a molecule that the method binds by under 3kT. They haven't been checked against measurements, and aren't rates of growth or etching.", "tables": [{"of": "From the adsorbed complex over the saddle. The molecule can desorb instead, so this doesn't rank gases by how readily they react. The products lie above this saddle, so the whole step can be far slower.", "rates": [{"celsius": 25, "log10_per_second": {"r²SCAN+rVV10": -2.6, "HSE06-D3(BJ)": -1.8, "rev-vdW-DF2": -0.6, "RPBE": 1.6}, "spread_in_decades": 2.0}, {"celsius": 250, "log10_per_second": {"r²SCAN+rVV10": 4.0, "HSE06-D3(BJ)": 4.5, "rev-vdW-DF2": 5.1, "RPBE": 6.4}, "spread_in_decades": 1.1}, {"celsius": 600, "log10_per_second": {"r²SCAN+rVV10": 7.5, "HSE06-D3(BJ)": 7.8, "rev-vdW-DF2": 8.2, "RPBE": 8.9}, "spread_in_decades": 0.7}]}, {"of": "Backwards from the path's end over the saddle. The molecule can desorb instead, so this doesn't rank gases by how readily they react.", "rates": [{"celsius": 25, "log10_per_second": {"r²SCAN+rVV10": 10.0, "HSE06-D3(BJ)": 8.9, "rev-vdW-DF2": 10.4, "RPBE": 9.1}, "spread_in_decades": 1.5}, {"celsius": 250, "log10_per_second": {"r²SCAN+rVV10": 11.0, "HSE06-D3(BJ)": 10.4, "rev-vdW-DF2": 11.3, "RPBE": 10.5}, "spread_in_decades": 0.9}, {"celsius": 600, "log10_per_second": {"r²SCAN+rVV10": 11.6, "HSE06-D3(BJ)": 11.2, "rev-vdW-DF2": 11.7, "RPBE": null}, "spread_in_decades": 0.5}]}]}, "notes": ["A separate search over sites and conformers found no product of this equation alone that lies more than 0.05 eV below this path's.", "In the potential, 5 of the 13 paths that were found reached the product with no saddle."], "states": {"about": "All of these are r²SCAN+rVV10's, unless a key names another method. An atom's number is its place in the cell, and a bonded neighbour is any atom within about 1.3 times the sum of the covalent radii, which at a saddle can be a mere contact. Energies count from the surface before the step, with any arriving gas far away. An imaginary wavenumber is from DFT's curvature along a direction that the optimiser's model gave, so its size is roughly a lower limit. Stiff vibrations are the harmonic ones above 1300 cm⁻¹, of the atoms around the reacting bonds alone. A slab's gap and edges are those of the whole thin slab at its k-points, surface states and underside included, so they aren't the material's own. Where a molecule has no bound empty level, its LUMO is a state of its box. The dipole is the whole cell's, and is positive where its positive end is on top. Bader's charges are from VASP's smooth valence density, in basins that critic2 found, and in tests lay up to 0.23 e from those of our DFT code (about 6% of Si's, and 10% of H's). ", "in_order": [{"state": "the surface before the step", "is": "a minimum", "lengths_Å": {"Ga125–O116": 1.87}, "bonded_neighbours_Å": {"O116": "Ga118 1.87, Ga125 1.87, Ga99 1.93", "Ga125": "O102 1.86, O116 1.87, F109 1.94, F131 1.95, F129 1.98"}, "bader_charges_e": {"O116": -1.27, "Ga125": 2.07}, "gap_eV": {"r²SCAN+rVV10": 3.27, "HSE06-D3(BJ)": 4.51}, "band_edges_from_the_vacuum_eV": {"r²SCAN+rVV10": {"highest_filled": -8.95, "lowest_empty": -5.68}, "HSE06-D3(BJ)": {"highest_filled": -9.86, "lowest_empty": -5.35}}, "dipole_e_Å": -0.04}, {"state": "the first arriving gas", "is": "a molecule of HF", "lengths_Å": {"F137–H138": 0.92}, "stiff_vibrations_per_cm": [4055], "bonded_neighbours_Å": {"F137": "H138 0.92", "H138": "F137 0.92"}, "bader_charges_e": {"F137": -0.77, "H138": 0.77}, "homo_lumo_gap_eV": {"r²SCAN+rVV10": 9.72, "HSE06-D3(BJ)": 10.73}}, {"state": "the second arriving gas", "is": "a molecule of HF", "lengths_Å": {"F139–H140": 0.92}, "stiff_vibrations_per_cm": [4055], "bonded_neighbours_Å": {"F139": "H140 0.92", "H140": "F139 0.92"}, "bader_charges_e": {"F139": -0.77, "H140": 0.77}, "homo_lumo_gap_eV": {"r²SCAN+rVV10": 9.72, "HSE06-D3(BJ)": 10.73}}, {"state": "the adsorbed complex", "is": "a minimum off the path, the lowest that was found with the gas whole, which may lie at another site", "energy_eV": -2.37, "lengths_Å": {"F139–H138": 4.79, "F137–H138": 0.97, "F139–H140": 1.08, "F139–Ga125": 1.94, "H140–F134": 1.22}, "stiff_vibrations_per_cm": [1312, 1792, 3050], "bonded_neighbours_Å": {"Ga125": "O102 1.91, O116 1.91, F139 1.94, F131 1.98, F109 1.98, F129 2.07", "F134": "H140 1.22, Ga118 1.86", "F137": "H138 0.97, Ga118 2.19", "H138": "F137 0.97", "F139": "H140 1.08, Ga125 1.94", "H140": "F139 1.08, F134 1.22"}, "bader_charges_e": {"Ga125": 2.11, "F134": -0.73, "F137": -0.81, "H138": 0.81, "F139": -0.75, "H140": 0.76, "sum over the atoms from the gas": 0.02}, "gap_eV": {"r²SCAN+rVV10": 3.27, "HSE06-D3(BJ)": 4.51}, "dipole_e_Å": 0.2, "other_bonds_since_the_reactants": "Ga118–F137, Ga125–F139 and F134–H140 formed"}, {"state": "the path's start", "is": "a minimum", "energy_eV": -1.44, "lengths_Å": {"Ga125–F137": 1.98, "F139–H138": 1.42, "O116–H140": 1.54, "F137–H138": 1.0, "F139–H140": 0.99, "Ga125–O116": 1.98}}, {"state": "the saddle", "is": "a saddle", "energy_eV": -1.42, "lengths_Å": {"Ga125–F137": 1.92, "F139–H138": 1.24, "O116–H140": 1.31, "F137–H138": 1.08, "F139–H140": 1.08, "Ga125–O116": 2.03}, "angles_deg": {"H138–F137–Ga125": 107, "O116–Ga125–F137": 89, "F137–H138–F139": 161, "H140–F139–H138": 90, "F139–H140–O116": 162, "Ga125–O116–H140": 97}, "imaginary_wavenumber_per_cm": 399, "stiff_vibrations_per_cm": [1703, 2054], "bonded_neighbours_Å": {"O116": "Ga118 1.93, Ga99 1.99, Ga125 2.03", "Ga125": "O102 1.90, O116 2.03, F137 1.92, F109 1.93, F131 2.00, F129 2.02", "F137": "H138 1.08, Ga125 1.92", "H138": "F137 1.08, F139 1.24", "F139": "H140 1.08, H138 1.24", "H140": "F139 1.08"}, "bader_charges_e": {"O116": -1.29, "Ga125": 2.11, "F137": -0.73, "H138": 0.75, "F139": -0.74, "H140": 0.7}, "gap_eV": {"r²SCAN+rVV10": 3.31, "HSE06-D3(BJ)": 4.55}, "dipole_e_Å": -0.14}, {"state": "the path's end", "is": "a minimum", "energy_eV": -1.68, "lengths_Å": {"Ga125–F137": 1.79, "F139–H138": 0.97, "O116–H140": 1.01, "F137–H138": 1.56, "F139–H140": 1.58, "Ga125–O116": 2.18}, "stiff_vibrations_per_cm": [2962, 3250], "bonded_neighbours_Å": {"O116": "H140 1.01, Ga118 1.97, Ga99 2.01, Ga125 2.18", "Ga125": "F137 1.79, F109 1.95, F129 2.00, F131 2.03, O102 1.91, O116 2.18", "F137": "Ga125 1.79", "H138": "F139 0.97", "F139": "H138 0.97", "H140": "O116 1.01"}, "bader_charges_e": {"O116": -1.34, "Ga125": 2.11, "F137": -0.71, "H138": 0.8, "F139": -0.8, "H140": 0.71}, "gap_eV": {"r²SCAN+rVV10": 3.32, "HSE06-D3(BJ)": 4.56}, "dipole_e_Å": -0.32}, {"state": "the surface after the step", "is": "a minimum", "lengths_Å": {"Ga125–F137": 1.76, "O116–H140": 0.98, "Ga125–O116": 2.19}, "stiff_vibrations_per_cm": [3583], "bonded_neighbours_Å": {"O116": "H140 0.98, Ga118 1.99, Ga99 1.99, Ga125 2.19", "Ga125": "F137 1.76, F109 1.96, F129 1.99, F131 2.08, O102 1.91, O116 2.19", "F137": "Ga125 1.76", "H140": "O116 0.98"}, "bader_charges_e": {"O116": -1.3, "Ga125": 2.09, "F137": -0.7, "H140": 0.68}, "gap_eV": {"r²SCAN+rVV10": 3.32, "HSE06-D3(BJ)": 4.56}, "band_edges_from_the_vacuum_eV": {"r²SCAN+rVV10": {"highest_filled": -9.42, "lowest_empty": -6.1}, "HSE06-D3(BJ)": {"highest_filled": -10.35, "lowest_empty": -5.79}}, "dipole_e_Å": -0.42}, {"state": "the leaving gas", "is": "a molecule of HF", "lengths_Å": {"F139–H138": 0.92}, "stiff_vibrations_per_cm": [4059], "bonded_neighbours_Å": {"H138": "F139 0.92", "F139": "H138 0.92"}, "bader_charges_e": {"H138": 0.77, "F139": -0.77}, "homo_lumo_gap_eV": {"r²SCAN+rVV10": 9.71, "HSE06-D3(BJ)": 10.73}}]}, "structures": {"about": "Positions in Å of the reacting groups and the atoms that hold them, with the vacuum along +z. The minima and saddles are r²SCAN+rVV10's. The slab is periodic in its plane, so two bonded atoms may be printed a cell apart.", "the path's start": "Ga99 1.43 1.92 13.58; O102 4.32 0.04 13.75; F109 5.71 2.14 14.83; O116 2.78 2.14 15.01; Ga118 3.14 4.02 14.88; Ga125 4.30 0.95 15.41; F129 5.90 -0.07 16.13; F131 2.83 -0.06 16.29; F137 4.42 1.69 17.25; H138 3.51 2.04 17.50; F139 2.11 2.30 17.40; H140 2.15 2.19 16.42", "the saddle": "Ga99 1.42 1.92 13.58; O102 4.32 0.05 13.76; F109 5.72 2.14 14.83; O116 2.76 2.15 15.03; Ga118 3.13 4.04 14.88; Ga125 4.33 0.93 15.45; F129 5.93 -0.09 16.14; F131 2.82 -0.08 16.28; F137 4.38 1.67 17.23; H138 3.38 2.01 17.45; F139 2.18 2.28 17.32; H140 2.27 2.19 16.24", "the path's end": "Ga99 1.39 1.93 13.54; O102 4.33 0.07 13.81; F109 5.75 2.13 14.82; O116 2.73 2.16 15.02; Ga118 3.09 4.09 14.89; Ga125 4.43 0.89 15.54; F129 6.01 -0.15 16.18; F131 2.79 -0.05 16.28; F137 4.42 1.68 17.15; H138 3.01 2.14 17.61; F139 2.07 2.29 17.48; H140 2.29 2.10 15.93"}, "notes_on_the_results": {"doubts": ["The path's start lies 0.93 eV above the adsorbed complex. No path up to it was converged, so a higher saddle may lie there.", "Another proposed path, which might be lower, came to nothing in DFT. It reacted in another way first."]}, "run_times": ["search for the step's paths with the learned potential PET-MAD and D3(BJ), 2 runs (140 atoms): 6,096 to 6,124 s each on 16 vCPUs (AMD EPYC).", "starts for a second search with the learned potential PET-MAD and D3(BJ), 2 runs (140 atoms): 362 to 478 s each on 8 vCPUs (AMD EPYC).", "searches for saddles and their ends with a learned potential, and not DFT, 2 runs (140 atoms): 115 to 158 s each on one shared H100.", "single points on a second search's paths with the learned potential PET-MAD and D3(BJ), 2 runs (140 atoms): 92 to 157 s each on 4 vCPUs (AMD EPYC, Intel Xeon).", "r²SCAN+rVV10 relaxation in VASP, with the learned potential PET-MAD choosing the steps, 12 runs (136 to 140 atoms): 855 to 5,914 s each on 32 vCPUs (AMD EPYC, Intel Xeon).", "r²SCAN+rVV10 single point in VASP, after a rough start in RPBE, 15 runs (136 to 140 atoms): 541 to 1,234 s each on 32 vCPUs (AMD EPYC, Intel Xeon).", "r²SCAN+rVV10 relaxation of a molecule in VASP, with the learned potential PET-MAD choosing the steps, 3 runs (2 atoms): 58 to 112 s each on 8 vCPUs (AMD EPYC).", "r²SCAN+rVV10 single point of a molecule in VASP, after a rough start in RPBE, 3 runs (2 atoms): 93 to 100 s each on 8 vCPUs (AMD EPYC).", "r²SCAN+rVV10 search for saddles and their ends in VASP, with the learned potential PET-MAD choosing the steps, 2 runs (140 atoms): 39,901 to 86,750 s each on 32 vCPUs (AMD EPYC).", "search for the lowest product with the learned potential PET-MAD and D3(BJ), 2 runs (138 to 140 atoms): 265 to 473 s each on 16 vCPUs (AMD EPYC, Intel Xeon).", "first guesses at the step's saddles with the learned potential PET-MAD and D3(BJ) (138 atoms): 336 s on 16 vCPUs (AMD EPYC).", "relaxations with a learned potential, and not DFT (138 atoms): 32 s on one shared H100.", "checks of the proposed structures with the learned potential PET-MAD and D3(BJ) (138 atoms): 30 s on 8 vCPUs (AMD EPYC).", "rev-vdW-DF2 single point of a molecule in VASP, after a rough start in RPBE, 3 runs (2 atoms): 34 to 43 s each on 8 vCPUs (AMD EPYC).", "RPBE single point of a molecule in VASP, after a rough start in RPBE, 3 runs (2 atoms): 20 to 26 s each on 8 vCPUs (AMD EPYC).", "HSE06-D3(BJ) single point of a molecule in VASP, after a rough start in RPBE, 3 runs (2 atoms): 27 to 36 s each on 8 vCPUs (AMD EPYC).", "rev-vdW-DF2 single point in VASP, after a rough start in RPBE, 7 runs (136 to 140 atoms): 626 to 2,420 s each on 16 vCPUs (AMD EPYC, Intel Xeon).", "RPBE single point in VASP, after a rough start in RPBE, 7 runs (136 to 140 atoms): 405 to 782 s each on 16 vCPUs (AMD EPYC).", "HSE06-D3(BJ) single point in VASP, after a rough start in RPBE, 7 runs (136 to 140 atoms): 1,463 to 2,523 s each on 32 vCPUs (AMD EPYC, Intel Xeon).", "r²SCAN+rVV10 force constants by finite differences in VASP, 7 runs (136 to 140 atoms): 10,493 to 30,964 s each on 32 vCPUs (AMD EPYC, Intel Xeon).", "r²SCAN+rVV10 force constants by finite differences in VASP, 3 runs (2 atoms): 224 to 300 s each on 8 vCPUs (AMD EPYC)."]}